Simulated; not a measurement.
{"formula": "Pt8In2As", "space_group": "P4/mmm", "property": "core-level shift in X-ray photoemission", "of": {"line": "Pt 4f", "reference": "platinum, in space group 225"}, "method": {"name": "r²SCAN without spin–orbit coupling, with a core electron lifted to the Fermi level on one atom in a supercell of 44 atoms, and the valence electrons relaxed (ΔSCF). Our own script subtracts the reference crystal's result", "program": "VASP 6.6.1", "known_error": "In our tests on 43 lines of metals it missed the measured shifts by 0.3 eV on average, and Pd's and Pt's in intermetallics were about 0.6 too high."}, "notes": ["The sites of Pt are numbered as the structure lists them, and a value without a site is the mean over its atoms.", "A positive shift is a higher binding energy than the reference's. The initial-state part is from the level's depth in the ground state, and the screening part is positive where the hole is screened less well than in the reference. Satellites, vibrations and surfaces are left out.", "The level's depth is from the crystal's own cell, and the screening part from two runs of the supercell with the same settings, with the hole and without. There the hole's atom is a species of its own, and the others may have softer PAW files.", "The reference was calculated at its measured structure."], "structure": {"cell": {"a": 4.008, "c": 11.182}, "sites": [["Pt", "2e", 0, 0.5, 0.5], ["Pt", "2g", 0, 0, 0.3206], ["Pt", "4i", 0, 0.5, 0.1373], ["In", "2h", 0.5, 0.5, 0.3194], ["As", "1a", 0, 0, 0]], "relaxed_in": "r²SCAN", "starting_structure": "a calculated one from the Materials Project"}, "values": {"binding_energy_from_the_fermi_level_eV": 71.24, "binding_energy_shift_eV": 0.17, "initial_state_part_eV": -0.33, "screening_part_eV": 0.5, "binding_energy_from_the_fermi_level_by_site_eV": {"Pt1": 71.03, "Pt2": 71.04, "Pt3": 71.44}, "binding_energy_shift_by_site_eV": {"Pt1": -0.04, "Pt2": -0.03, "Pt3": 0.37}, "initial_state_part_by_site_eV": {"Pt1": -0.49, "Pt2": -0.51, "Pt3": -0.17}, "screening_part_by_site_eV": {"Pt1": 0.45, "Pt2": 0.48, "Pt3": 0.54}, "counted_from": "the Fermi level", "reference_counted_from": "the Fermi level"}, "ground_state": {"method": "r²SCAN", "program": "our DFT code", "energy_above_hull_meV_per_atom": 0, "magnetic_order": "none"}, "run_times": {"this_property": ["VASP, r²SCAN ground state with its core levels, 2 runs: 17 s (1 atom, 24×24×24 k-mesh) and 3.7 min (11 atoms, 486 k-points) on 16 vCPUs (AMD EPYC).", "VASP, r²SCAN ΔSCF core-level binding energy from a ground state and a core-hole run, 4 runs: from 4.8 min (27 atoms, 4×4×4 k-mesh) to 16 min (44 atoms, 36 k-points) on 16 vCPUs, summing to 37 min.", "Together these used 11 vCPU-hours.", "Its runs, timed or not, include those on its reference."]}}